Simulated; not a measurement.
{"formula": "Y2MnCrO6", "space_group": "P2_1/c", "property": "quasiparticle band gap", "method": {"name": "G₀W₀ from r²SCAN, without phonons or spin–orbit coupling, but for the values that name the coupling", "program": "VASP 6.6.1", "known_error": "In our tests on 16 magnetic insulators of 3d metals, G₀W₀ from r²SCAN missed the measured gap, mostly an optical one, by 0.35 eV on average and by 1.1 at worst, and was usually too narrow."}, "notes": ["Whether the gap is direct is judged in the zone of the magnetic cell, which is twice as large as the crystal's primitive cell and folds its bands.", "VASP gives the quasiparticle levels, in the ground state's magnetic order, and our own scripts extrapolate them in k-points and basis and interpolate them between k-points.", "The remaining notes are on the crystal's structure and ground state.", "r²SCAN+U can choose the wrong magnetic order, or give one to a crystal that really has none."], "caution": "Some of these results are doubtful; see the notes after them.", "structure": {"cell": {"a": 5.291, "b": 5.679, "c": 9.047, "beta": 125.21}, "sites": [["Y", "4e", 0.2696, 0.0741, 0.7506], ["Mn", "2a", 0, 0, 0], ["Cr", "2d", 0.5, 0, 0.5], ["O", "4e", 0.1359, 0.0373, 0.2445], ["O", "4e", 0.2534, 0.6838, 0.0568], ["O", "4e", 0.3649, 0.1953, 0.0524]], "relaxed_in": "r²SCAN+U (U = 1.7 eV on Mn and 1 eV on Cr)", "starting_structure": "a calculated one from the Materials Project"}, "values": {"band_gap_eV": 1.99, "gap_type": "indirect, but nearly direct", "least_direct_gap_eV": 2.15, "numerical_error_eV": 0.19, "band_gap_with_spin_orbit_eV": 2.01, "band_gap_in_r²SCAN_eV": 0.72, "quasiparticle_weight_at_valence_top": 0.7, "quasiparticle_weight_at_conduction_bottom": 0.7}, "ground_state": {"method": "r²SCAN+U", "program": "our DFT code", "energy_above_hull_meV_per_atom": 26, "band_gap_eV": 1.12, "magnetic_order": "antiferromagnetic"}, "notes_on_the_results": {"notes": ["The d orbitals of Cr and Mn are filled as in the ground state, but neither r²SCAN nor G₀W₀ has a U.", "By their charge within the atoms' spheres, the states at the top are 46% Mn d, 27% O p and 15% Cr d, and those at the bottom 47% Mn d, 24% Cr d and 17% O p. In these runs r²SCAN's own gap is 0.72 eV, and these two states lie 0.81 eV apart in it. The electrons' permittivity ε∞, in the RPA on r²SCAN's orbitals, is 5.3 on the finest mesh. The quasiparticles' weights Z are 0.70 at the top and 0.70 at the bottom.", "Convergence: meshes of 2 and 8 k-points, with the screening and the empty bands cut off at 100 eV, put the two edge states 2.09 eV apart. Extrapolating the mesh changes that by −0.01 eV, and extrapolating the basis by −0.09 eV. These steps are numerical, and only their sum is G₀W₀'s gap. The basis's effect was found on a coarse mesh, in the chemical cell with parallel spins, with cutoffs of up to 370 eV, and carried to these states by a fit on their orbitals. The gap's numerical error is about ±0.19 eV, mostly from the basis.", "With spin–orbit coupling and the spins along c, the gap is 2.01 eV. The shifts are those of like states in self-consistent r²SCAN+U, at the edges' k-points and others near them in energy. That run has a U of 4 eV, starts from the collinear filling of the d orbitals, and tries no other.", "The remaining notes are on the crystal's structure and ground state.", "Another structure of this formula, one from the Materials Project in space group P2_1/c too but with its atoms arranged differently, lies 17 meV per atom below the crystal."]}, "run_times": {"this_property": ["VASP, G₀W₀@r²SCAN quasiparticle energies with ground states in r²SCAN+U and r²SCAN, 2 runs (2 k-points, 100 eV screening cutoff, spin-polarised): 9.0 min (20 atoms, 592 bands) and 39 min (40 atoms, 1,184 bands) on 16 vCPUs.", "VASP, G₀W₀@r²SCAN quasiparticle energies with ground states in r²SCAN+U and r²SCAN, 3 runs (spin-polarised): from 52 min (20 atoms, 2 k-points, 2,208 bands, 260 eV screening cutoff) to 3.0 h (40 atoms, 2×2×2 k-mesh, 1,184 bands, 100 eV screening cutoff) on 32 vCPUs, summing to 5.6 h.", "VASP, r²SCAN+U band energies with and without spin–orbit coupling, including ground states in r²SCAN+U and r²SCAN (40 atoms, 1 k-point, spin-polarised): 2.4 h on 16 vCPUs (Intel Xeon).", "Together these used 229 vCPU-hours."]}}